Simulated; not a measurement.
{"formula": "NbI5", "space_group": "P-1", "property": "the band gap as a Kohn–Sham gap plus an explicit derivative discontinuity", "method": {"name": "the GLLB-SC potential, starting from the crystal as relaxed in r²SCAN+rVV10", "program": "GPAW 26.7.0", "run_in": "GLLB-SC", "in_general": "Kuisma and colleagues' potential (2010) models exact exchange, and jumps when an electron is added. It runs self-consistently on the ground state's structure, in any antiferromagnetic order, without spin–orbit coupling. Against measured gaps (Tran and Blaha's list, 2017), at measured cells, ours err by 0.35 eV without bias for 29 common s–p semiconductors. They average 0.8 eV too high for 19 wide-gap insulators, and 0.9 too low for four copper(I) compounds. GPAW gives the levels and the discontinuity, and our own scripts find the band edges. Any check in JDFTx uses pseudopotentials from an atomic solver of our own, since it can't read GPAW's files."}, "structure": {"cell": {"a": 7.031, "b": 7.623, "c": 10.353, "alpha": 108.98, "beta": 90.95, "gamma": 116.28}, "sites": [["Nb", "2i", 0.1069, 0.2231, 0.2236], ["I", "2i", 0.0759, 0.8129, 0.558], ["I", "2i", 0.1272, 0.6113, 0.85], ["I", "2i", 0.2479, 0.1897, 0.9542], ["I", "2i", 0.3167, 0.0052, 0.2507], ["I", "2i", 0.4606, 0.592, 0.3369]], "relaxed_in": "r²SCAN+rVV10", "starting_structure": "a measured one from the Crystallography Open Database"}, "values": {"band_gap_in_GLLB-SC_in_eV": 1.28, "excess_of_the_least_direct_gap_over_the_band_gap_in_GLLB-SC_in_eV": 0.09}, "notes_on_the_results": {"notes": ["Band gap in GLLB-SC, by GPAW, on the structure that r²SCAN+rVV10 gave: 1.28 eV, indirect, from Γ to a point near k = (0.33, 0.14, −0.34). The least direct gap is 1.37 eV, at Γ. Here k is in the reciprocal axes of the conventional cell.", "The Kohn–Sham levels lie 0.92 eV apart, and the derivative discontinuity raises the empty ones by 0.37 eV.", "Band gap in r²SCAN+rVV10 itself, by our DFT code in the ground state: 0.87 eV, indirect, from Γ to a point near k = (0.33, 0.14, −0.34)."]}, "run_times": {"this_calculation": ["GPAW, GLLB-SC ground state and band-edge search (12 atoms, 48 k-points): 5.4 min on 16 vCPUs (Intel Xeon)."]}}